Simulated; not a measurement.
{"subject": "Segregation of Ta in place of Ru to the coincidence interface of RuAl(110) with Ti-terminated TiN(111)", "series": ["Guests in place of Ru at the coincidence interface of RuAl(110) with Ti-terminated TiN(111), in which the guest changes", "Ta in place of Ru at the interfaces of RuAl (CsCl type), in which the other material or the faces that meet changes"], "method": "Plane-wave PAW r²SCAN, at a cutoff of 510 eV, with no spin–orbit coupling, zero-point energy or entropy. The periodic cell has 303 sites and one guest for every 1.64 nm² of the interface, 8.9 Å from its images. Its size is fixed, and its second interface, whose atoms are held, is 12.9 Å away across the RuAl. The learned potential PET-MAD proposed forms at the interface from 101 starts. r²SCAN relaxed 13 of those forms, mostly the likeliest to be lowest. The perfect crystal, in a cell of 128 sites, was searched likewise. Throughout, the perfect crystal included, the guest replaces one Ru atom. It may prefer another sort of site, which isn't compared here. A guest beside a vacancy wasn't tried, and a large one may lie lower there. Nor was it tried on the sites of the TiN or inside that, where it may lie lower. Relaxations ran to 0.015 eV/Å, looser than the program's default, on 3 k-points with a Gaussian smearing of 0.25 eV. Each energy is a single point on 17 k-points, at a smearing of 0.15 eV, with a search for lower electronic states, extrapolated to no smearing. In those the program solves a few k-points and interpolates to the rest, which isn't its default, and the search's trials take a coarser mesh. The other cells' meshes are about as dense. The other methods are such single points on r²SCAN's lowest structures, scaled to their own volume of RuAl: PBEsol (480 eV, lengths × 0.9975) and RPBE (480 eV, lengths × 1.0131). Neighbours are an element's atoms up to 1.25 times as far as its nearest. A segregation energy is a form's energy less that of the guest's lowest form in the perfect crystal, so a negative one means that the interface binds it. Whether the guest would dissolve or precipitate isn't tested.", "known_errors": "In our tests on 6 cases at interfaces, twice the area moved the lowest segregation energy by 0.04 eV on average (8% of the mean size, and at most 0.11 eV), and the change in the work of separation by 0.07 eV on average (8% of the mean size, and at most 0.18 eV). Harder searches on other potentials found a form over 0.05 eV lower, in the bulk or at the interface, in none of 20 random cases, and on the faces in 4 of 20. None of those tests had a compound wire or SiO2. ", "lab_check": "Too few measurements could be compared to pass or fail our segregation energies at interfaces. Against the only one, a loosely measured enthalpy at Al's interface with Al₂O₃, r²SCAN bound the guest too weakly, by 57% of the measured size.", "clean_interface": {"method": "r²SCAN", "surface_cells_of_wire_and_partner": [13, 21], "angle_between_their_shortest_lattice_vectors_deg": 11.3, "wire_strain_percent": 0, "partner_principal_strains_percent": [1.7, -1.2], "wire_thickness_A": 12.9, "partner_thickness_A": 9.5, "wire_atoms_in_a_full_layer": 26, "wire_atoms_added_at_the_interface": 0, "wires_outer_layers": [{"atoms": 26, "spacing_from_the_partners_first_layer_A": 2.29}], "pairs_across_the_interface": {"Al-N": {"shortest_A": 3.57}, "Al-Ti": {"shortest_A": 2.63, "within_3.37_A": {"pairs_per_nm2": 20.8, "mean_A": 2.97}}, "Ru-N": {"shortest_A": 3.34}, "Ru-Ti": {"shortest_A": 2.37, "within_3.67_A": {"pairs_per_nm2": 28.1, "mean_A": 2.94}}}, "work_of_separation_J_m2": 4.7, "work_of_parting_one_layer_within_the_wire_J_m2": 4.18, "found_by": "learned potentials' searches over translations and the number of the wire's formula units, with the lowest forms relaxed in r²SCAN. The orientation and termination were chosen, and the interface was kept sharp."}, "in_the_perfect_crystal": [{"form": "in place of Ru", "r²SCAN": {"site_without_the_guest": {"neighbours": "8 Al at a mean 2.58 Å and 6 Ru at a mean 2.98 Å", "Voronoi_volume_A3": 13.3}, "guest_to_neighbours_A": {"Al": [2.77, 2.77, 2.77, 2.77, 2.77, 2.77, 2.77, 2.77], "Ru": [2.81, 2.82, 2.83, 2.83, 2.83, 2.83]}, "guest_Voronoi_volume_A3": 14.6, "largest_move_of_the_host_A": 0.19, "guest_Bader_charge_e": 0.81}}], "at_the_interface": [{"form": "in place of Ru, 3.2 Å from the plane", "such_places_per_nm2": 0.61, "r²SCAN": {"site_without_the_guest": {"neighbours": "8 Al at a mean 2.58 Å and 6 Ru at a mean 3.01 Å", "Voronoi_volume_A3": 13.3}, "guest_to_neighbours_A": {"Ru": [2.58, 2.59, 2.88, 2.97, 3.11, 3.13], "Al": [2.69, 2.73, 2.75, 2.77, 2.77, 2.77, 2.81, 2.87]}, "guest_Voronoi_volume_A3": 14.6, "largest_move_of_the_host_A": 0.26, "guest_Bader_charge_e": 0.73, "segregation_energy_eV": 0.16}}, {"form": "in place of Ru, 3.2 Å from the plane", "such_places_per_nm2": 0.61, "r²SCAN": {"site_without_the_guest": {"neighbours": "8 Al at a mean 2.58 Å and 6 Ru at a mean 3.02 Å", "Voronoi_volume_A3": 13.3}, "guest_to_neighbours_A": {"Ru": [2.57, 2.61, 2.85, 2.97, 3.14, 3.16], "Al": [2.7, 2.72, 2.75, 2.76, 2.77, 2.79, 2.81, 2.87]}, "guest_Voronoi_volume_A3": 14.7, "largest_move_of_the_host_A": 0.27, "guest_Bader_charge_e": 0.73, "segregation_energy_eV": 0.17}}, {"form": "in place of Ru, 3.2 Å from the plane", "such_places_per_nm2": 0.61, "r²SCAN": {"site_without_the_guest": {"neighbours": "8 Al at a mean 2.58 Å and 6 Ru at a mean 3.02 Å", "Voronoi_volume_A3": 13.3}, "guest_to_neighbours_A": {"Ru": [2.58, 2.62, 2.79, 2.96, 3.07], "Al": [2.69, 2.72, 2.75, 2.76, 2.76, 2.78, 2.79, 2.88]}, "guest_Voronoi_volume_A3": 14.6, "largest_move_of_the_host_A": 0.27, "guest_Bader_charge_e": 0.73, "segregation_energy_eV": 0.17}}, {"form": "in place of Ru, 3.2 Å from the plane", "such_places_per_nm2": 0.61, "r²SCAN": {"site_without_the_guest": {"neighbours": "8 Al at a mean 2.58 Å and 6 Ru at a mean 3.02 Å", "Voronoi_volume_A3": 13.3}, "guest_to_neighbours_A": {"Ru": [2.59, 2.61, 2.89, 2.92, 3.05], "Al": [2.7, 2.73, 2.76, 2.76, 2.76, 2.8, 2.8, 2.86]}, "guest_Voronoi_volume_A3": 14.7, "largest_move_of_the_host_A": 0.26, "guest_Bader_charge_e": 0.72, "segregation_energy_eV": 0.21}}, {"form": "in place of Ru, 3.3 Å from the plane", "such_places_per_nm2": 0.61, "r²SCAN": {"site_without_the_guest": {"neighbours": "8 Al at a mean 2.57 Å and 6 Ru at a mean 3.01 Å", "Voronoi_volume_A3": 13.2}, "guest_to_neighbours_A": {"Ru": [2.57, 2.64, 2.79, 2.93, 3.05], "Al": [2.7, 2.71, 2.76, 2.76, 2.77, 2.77, 2.78, 2.86]}, "guest_Voronoi_volume_A3": 14.5, "largest_move_of_the_host_A": 0.27, "guest_Bader_charge_e": 0.74, "segregation_energy_eV": 0.21}}, {"form": "in place of Ru, 3.2 Å from the plane", "such_places_per_nm2": 0.61, "r²SCAN": {"site_without_the_guest": {"neighbours": "8 Al at a mean 2.57 Å and 6 Ru at a mean 3.02 Å", "Voronoi_volume_A3": 13.3}, "guest_to_neighbours_A": {"Ru": [2.59, 2.61, 2.86, 2.95, 3.02], "Al": [2.7, 2.72, 2.75, 2.76, 2.77, 2.8, 2.81, 2.84]}, "guest_Voronoi_volume_A3": 14.6, "largest_move_of_the_host_A": 0.26, "guest_Bader_charge_e": 0.73, "segregation_energy_eV": 0.22}}, {"form": "in place of Ru, 3.4 Å from the plane (the tightest site)", "such_places_per_nm2": 0.61, "r²SCAN": {"site_without_the_guest": {"neighbours": "8 Al at a mean 2.55 Å and 6 Ru at a mean 3.01 Å", "Voronoi_volume_A3": 12.9}, "guest_to_neighbours_A": {"Ru": [2.54, 2.58, 2.84, 2.92, 3.15], "Al": [2.64, 2.68, 2.71, 2.76, 2.76, 2.76, 2.77, 2.79]}, "guest_Voronoi_volume_A3": 14.2, "largest_move_of_the_host_A": 0.26, "guest_Bader_charge_e": 0.65, "segregation_energy_eV": 0.49}}, {"form": "in place of Ru, 0.9 Å from the plane (the roomiest site)", "such_places_per_nm2": 0.61, "r²SCAN": {"site_without_the_guest": {"neighbours": "2 Ti at a mean 2.58 Å, 6 Al at a mean 2.65 Å and 4 Ru at a mean 3.11 Å", "Voronoi_volume_A3": 14.6}, "guest_to_neighbours_A": {"Ru": [2.62, 2.76, 2.97, 3.09], "Al": [2.71, 2.74, 2.74, 2.74, 2.83, 2.84], "Ti": [2.78, 2.92, 3.42]}, "guest_Voronoi_volume_A3": 15.7, "largest_move_of_the_host_A": 0.26, "guest_Bader_charge_e": 0.16, "segregation_energy_eV": 0.58}}], "lowest_form": {"segregation_energy_eV": {"r²SCAN": 0.16, "PBEsol": 0.05, "RPBE": 0.09}, "agreement": "In r²SCAN and RPBE the guest prefers the bulk. In PBEsol the value is within 0.05 eV of zero. They span 0.11 eV, or 69% of the largest."}, "cohesion": {"method": "The cell is parted between its two materials by 13 Å of vacuum, with a dipole correction, and relaxed. The change in the work of separation is the guest's energy on the faces less that in its lowest form at the interface (Rice and Wang's measure), so a positive one strengthens it and a negative one embrittles it. This is ideal brittle parting, with no plasticity, and it matters only as far as the guest gathers there. r²SCAN relaxed 2 of the potential's forms on the faces. The two materials stay joined at the cell's second interface.", "lab_check": "This sort missed its lab check, of the sign of a guest's effect on adhesion. With the guest in the lowest form that counted on either face, r²SCAN (in some cases r²SCAN+rVV10) had the right sign in 12 of 13 cases where it lowers a measured adhesion, and in 6 of 11 where it raises one (3 of 11 before we found values on oxides' faces unsound, and stopped counting them). With the guest kept on the wire's face those were 9 of 13 and 9 of 11. Most of the measurements are loose, and a bare face can be far more reactive than a real one.", "doubts": ["Some of these results are doubtful; see the notes after them."], "with_the_guest_on_the_face_of_the_wire": {"form": "in place of Ru, 1.8 Å beneath the outermost plane of the face of RuAl", "r²SCAN": {"site_without_the_guest": {"neighbours": "8 Al at a mean 2.58 Å and 6 Ru at a mean 2.98 Å", "Voronoi_volume_A3": 13.2}, "guest_to_neighbours_A": {"Ru": [2.49, 2.49, 2.91, 2.93, 3.03, 3.07], "Al": [2.77, 2.77, 2.77, 2.78, 2.8, 2.8, 2.88, 2.89]}, "guest_Voronoi_volume_A3": 14.6, "largest_move_of_the_host_A": 0.47, "guest_Bader_charge_e": 0.92, "change_in_work_function_eV": -0.03, "segregation_energy_eV": -0.97}, "change_in_work_of_separation_eV_per_guest": {"r²SCAN": -1.13, "PBEsol": -1.07, "RPBE": -1.0}, "at_this_coverage": {"r²SCAN": {"J_m2": -0.11, "percent_of_the_clean_work": -2.4}}, "agreement": "The methods agree on the sign. In r²SCAN, PBEsol and RPBE it lowers the work of this parting, which may not be the easiest. They span 0.13 eV, or 12% of the largest."}, "with_the_guest_on_the_face_of_the_other_material": "No form there counted, so there's no value, though that parting may be the easier one.", "notes_on_the_results": {"doubts": ["In r²SCAN, PBEsol and RPBE, on the faces, the cell without the guest is magnetic, and the guest can change its moments.", "The clean RuAl parts more easily within itself, so this isn't where the joint would break, and its own atoms may also gain by staying on the other face."]}}, "structure": {"about": "The lowest form at the interface, relaxed in r²SCAN, in Å, from the guest outwards. The interface is normal to z.", "cell": [[-2.983, 8.436, 0.0], [-17.896, -4.218, 0.0], [0.049, 0.296, 22.402]], "atoms": "Ta 0.00 0.00 0.00; Ru 0.05 1.92 -1.73; Ru 0.03 -1.93 -1.73; Al -1.64 0.00 -2.14; Al 1.72 -0.02 -2.12; Al -1.64 -2.19 0.25; Al 1.70 2.17 0.24; Al -1.59 2.25 0.26; Al 1.60 -0.03 2.26; Al 1.68 -2.24 0.27; Al -1.68 0.07 2.33; Ru -2.87 0.03 0.16; Ru 2.97 -0.05 0.16; Ru 0.05 2.01 2.37; Ru 0.02 -1.99 2.42; Ru 0.05 -0.01 -4.04; Ru -2.96 2.13 -1.90; Ru -2.96 -2.11 -1.95; Ru 0.00 -4.14 0.21; Ru 0.10 4.15 0.20; Ru 3.06 2.09 -1.94; Ru 3.05 -2.15 -1.91; Ru 3.10 1.99 2.43; Ru -3.16 -2.04 2.40; Ru -3.00 2.22 2.45; Ru 3.15 -2.21 2.48; Ti -0.36 -0.41 4.62; Al -1.44 2.11 -3.96; Al 1.54 2.11 -3.98; Al -1.45 -2.12 -4.03; Al 1.53 -2.11 -4.01; Al -1.46 -4.19 -1.95; Al 1.55 4.18 -1.95; Al 1.53 -4.22 -1.90; Al -1.50 -4.08 2.22; Al -4.46 0.01 -2.00; Al -1.37 4.19 2.24; Al -4.50 -2.06 0.12; Al -4.46 2.15 0.21; Al 1.69 4.10 2.22; Al 4.53 -0.03 -2.01; Al 4.56 2.05 0.17; Al 4.56 -2.17 0.19; Al 4.58 -0.14 2.14; Al -4.58 0.08 2.20; Ru -2.98 -0.02 -4.14; Ti 1.53 1.86 4.53; Ru 3.07 0.01 -4.15; Ru -3.00 -4.22 0.13; Ru 3.11 4.19 0.14; Ti -1.44 2.38 4.53; Ti 2.57 -1.01 4.60; Ti 0.54 -3.24 4.58; Ti -3.35 0.18 4.65; Ti -2.33 -2.61 4.59; Ru 0.03 4.21 -4.02; Ru 0.04 -4.22 -4.03; N 1.23 0.16 5.75; Ru -5.94 0.03 0.12; Ru 6.02 -0.07 0.09; N -1.73 0.73 5.75; N -0.72 -2.08 5.78; Al -1.38 -0.03 -6.14; Al -4.46 2.11 -4.02; Al 1.54 0.01 -6.18; Al -4.43 -2.14 -4.09; Ru 0.05 2.13 -6.06; Al 4.52 -2.12 -4.05; Al -4.56 -4.08 2.03; Al 4.53 2.12 -4.08; Al -4.43 -4.22 -2.07; N 0.20 2.95 5.77; Ru 0.05 -2.13 -6.15; Al 4.54 4.20 -2.03; Ti 0.47 4.62 4.60; Ti 4.51 1.30 4.56; Ru -2.94 -4.24 -4.12; Ru -5.94 2.12 -1.96; Al 4.68 4.12 2.16; Ru -5.94 -2.10 -2.02; Ru 3.02 4.22 -4.10; Ru 6.02 2.08 -1.99; Ru 6.02 -2.14 -1.97; N 2.19 -2.68 5.76; Ru 6.03 1.99 2.41; Ru -5.97 2.23 2.45; Ru -6.16 -2.05 2.30; Ti -4.40 2.94 4.57; N -3.68 -1.49 5.76; N 3.19 2.37 5.77; Ru 6.21 -2.24 2.37; Ti 3.45 4.03 4.61; Ru -2.93 2.06 -6.06; Ti -0.11 1.27 6.93; N 4.18 -0.43 5.72; Ru 3.00 -2.09 -6.16; Ru -2.91 -2.16 -6.20; Ru 3.00 2.16 -6.16; Ti 0.90 -1.55 6.97; Ru -5.93 -0.03 -4.14; Ti -5.30 -2.00 4.51; Ru -5.94 -4.19 -0.02; Ti 5.47 -1.62 4.55; Ru 6.00 0.00 -4.16; N -2.75 3.53 5.77; Ti -2.06 -0.94 6.98; Ru 6.04 4.18 0.08; Ti 2.87 0.69 6.93; N -4.72 1.31 5.73; Al 1.50 -4.22 -6.10; Al -4.40 -0.07 -6.23; Al 1.48 4.26 -6.16; Al -1.44 -4.26 -6.18; N -2.73 -4.30 5.71; Al -7.42 0.00 -2.04; Al -7.44 2.11 0.11; Al 4.50 0.05 -6.29; Al -7.47 -2.09 0.05; Al 7.49 2.07 0.10; Al 7.49 -0.03 -2.09; Ti -3.07 1.86 6.94; Al -7.52 0.06 2.13; Al 7.57 -0.15 2.02; Ti -6.36 0.79 4.53; Al 7.57 -2.16 0.09; Ti -1.10 -3.76 6.95; Ti -4.36 -4.90 4.57; Ti 1.88 3.49 6.95; Ti -1.12 4.08 6.98; Ti 3.87 -2.14 6.93; N -0.43 -0.40 8.21; N 5.14 -3.27 5.72; Al -1.43 2.08 -7.98; Ru -5.92 -4.25 -4.19; Ru 0.16 0.09 -8.42; Ru 6.01 4.22 -4.17; Al 1.47 2.24 -8.10; N 1.55 1.81 8.20; Al 1.46 -2.09 -8.17; Ti -5.06 -0.35 6.93; Al -1.34 -2.19 -8.21; Ti -4.06 -3.16 6.90; N 6.19 1.76 5.73; N 2.55 -1.01 8.19; Ti 6.51 3.41 4.54; N -1.43 2.41 8.21; Al -7.41 2.09 -4.11; Al -7.41 -2.13 -4.14; Al -7.44 -4.21 1.90; Al -4.40 -4.28 -6.29; Al 4.47 4.26 -6.26; Al -7.42 -4.23 -2.12; Ti 7.49 0.67 4.57; Al 7.48 -2.12 -4.12; Ru -5.91 2.04 -6.20; Ru -2.71 -0.08 -8.38; Al 7.49 2.10 -4.14; N -6.67 -0.90 5.71; N 0.56 -3.22 8.21; N -5.70 -3.70 5.65; Al 7.51 4.20 -2.06; Ru -5.88 -2.17 -6.24; Ru 5.97 -2.06 -6.21; N -3.42 0.20 8.19; Al 7.57 4.17 2.10; Ru 5.99 2.15 -6.24; Ru -8.91 -0.01 0.07; N 5.16 4.55 5.67; N -2.42 -2.62 8.18; Ti 4.88 2.89 6.91; Ru 8.98 -0.03 -0.02; Ru 3.01 0.10 -8.48; Ti 5.84 0.08 6.91; N 7.14 -1.04 5.69; Ru -0.16 4.25 -8.35; Ru -8.91 2.10 -2.04; Ru -8.92 -2.12 -2.04; Al -4.33 1.93 -8.11; Ru 8.88 2.00 2.35; Ru -8.84 2.23 2.33; N 4.54 1.20 8.17; N 0.55 4.62 8.20; Ru 9.00 -2.13 -2.04; Ru -0.03 -4.37 -8.41; Ti -6.05 2.45 6.91; Ti 1.21 0.13 9.44; Al 4.37 -2.02 -8.22; Ti -8.32 -1.42 4.51; Al -4.27 -2.21 -8.28; Al 4.44 2.24 -8.23; Ti -7.38 -4.21 4.53; Ti -1.79 0.75 9.47; Al -7.38 -0.06 -6.30; Ti -0.76 -2.08 9.45; Ru 9.20 -2.16 2.27; N 3.54 4.01 8.17; N -7.71 1.91 5.68; Al 7.47 0.03 -6.29; N -4.41 3.01 8.19; Ti 8.40 -2.21 4.50; Ru -8.90 -0.02 -4.18; Ti 0.24 2.94 9.45; Ru 2.82 4.34 -8.45; Ru 8.98 -0.01 -4.19; N -5.41 -2.03 8.14; N 5.53 -1.62 8.16; Ru -2.90 -4.37 -8.52; Ti 6.84 -2.74 6.89; Ti 2.24 -2.69 9.48; Ti -7.03 -2.58 6.86; Ti 3.24 2.32 9.42; Ru -5.73 -0.11 -8.47; Ti -3.76 -1.48 9.40; Ti 4.20 -0.50 9.42; Ru 5.94 0.12 -8.50; N -6.40 0.80 8.14; N -4.41 -4.83 8.14; Ti -2.76 3.55 9.45; Ti -9.43 1.41 4.51; Al -10.36 2.09 0.04; Ti -8.06 0.26 6.88; Al -7.41 -6.34 -4.16; Al -7.40 -4.25 -6.31; Ti -0.55 -0.70 -10.59; Ti -6.07 -5.37 6.88; Ti -4.76 1.34 9.43; Al 7.49 4.22 -6.31; Ti 7.87 2.27 6.88; Ti -2.77 -4.28 9.42; N 8.20 3.93 5.67; N -0.11 1.26 10.65; N 0.88 -1.53 10.66; Ti 1.54 1.43 -10.65; N 9.19 1.14 5.67; N -2.15 -0.92 10.62; Ti -1.49 2.09 -10.61; Ti 6.84 5.08 6.85; Ti 2.23 5.14 9.43; N 6.53 3.40 8.14; Ti 2.51 -1.31 -10.62; N 2.89 0.64 10.59; Ru -8.89 -2.13 -6.25; Ru -8.90 2.06 -6.27; N 7.53 0.59 8.13; Ru 8.96 -2.10 -6.26; Ti 0.56 -3.53 -10.58; Ti -3.58 -0.12 -10.59; Ti 8.83 -0.54 6.87; Ru -5.88 -4.31 -8.53; Ru 5.90 4.29 -8.55; Al -7.29 -2.19 -8.28; Al 7.35 -2.00 -8.28; Al -7.38 1.96 -8.27; N -3.12 1.87 10.68; Ti -2.51 -2.91 -10.60; N -1.11 -3.73 10.64; N 1.94 3.44 10.64; Al 7.51 2.11 -8.26; Ti 6.21 1.70 9.40; Ti 0.63 4.31 -10.57; N -1.06 4.07 10.67; N 3.91 -2.16 10.66; Ti -6.76 -0.88 9.35; Ti 4.52 0.80 -10.63; Ti -5.75 -3.68 9.39; Ti 5.21 4.54 9.40; N 10.14 -1.67 5.66; N -5.14 -0.33 10.57; N -8.39 -1.43 8.12; N -7.39 -4.23 8.12; N -4.11 -3.13 10.60; Ti 3.56 3.71 -10.63; Ti 7.20 -1.10 9.37; Ti -4.50 2.78 -10.64; N 8.52 -2.22 8.13; N 4.91 2.83 10.61; N 5.89 0.03 10.56; Ti 5.58 -1.93 -10.68; Ti -5.54 -2.30 -10.70; Ti -7.72 1.94 9.38; Ru -8.88 -0.10 -8.56; Ru 8.98 0.01 -8.51; N -9.38 1.39 8.11; N -6.09 2.48 10.62; Ti -6.54 0.49 -10.66; Ti -4.47 -5.05 -10.64; Al -7.47 -6.33 -8.30; Ti 6.47 3.11 -10.64; N 6.92 -2.77 10.61; Ti 7.50 0.24 -10.60; N -7.09 -2.56 10.58; Ti 8.17 3.94 9.36; Ti 9.18 1.12 9.39; N -6.06 -5.35 10.55; N -8.10 0.25 10.54; N 7.85 2.24 10.59; N 6.88 5.06 10.57; Ti -7.43 -4.51 -10.61; Ti -8.50 -1.70 -10.68; N 8.87 -0.56 10.55; Ti 8.56 -2.51 -10.66; Ti 10.19 -1.69 9.35; Ti -9.42 1.12 -10.67"}, "run_times": ["relaxations with the learned potential PET-MAD, which propose the guest's sites, 3 runs (128 to 303 atoms): 50 to 851 s each on 16 vCPUs (AMD EPYC, Intel Xeon).", "r²SCAN relaxation, 2 runs (128 atoms): 100 to 128 s each on 8 vCPUs (AMD EPYC).", "r²SCAN single point, with a search for lower electronic states, in the DFT code, 2 runs (128 to 303 atoms): 37 to 88 s each on one H200.", "r²SCAN single point, with a search for lower electronic states, in the DFT code (128 atoms): 198 s on 16 vCPUs (AMD EPYC).", "PBEsol stresses of the perfect crystal, for its lattice, in the DFT code (2 atoms): 5 s on 16 vCPUs (AMD EPYC).", "PBEsol single point, with a search for lower electronic states, in the DFT code (128 atoms): 100 s on 16 vCPUs (Intel Xeon).", "PBEsol single point, with a search for lower electronic states, in the DFT code, 3 runs (128 to 303 atoms): 22 to 66 s each on one H200.", "RPBE stresses of the perfect crystal, for its lattice, in the DFT code (2 atoms): 5 s on 16 vCPUs (AMD EPYC).", "RPBE single point, with a search for lower electronic states, in the DFT code (128 atoms): 156 s on 16 vCPUs (AMD EPYC).", "RPBE single point, with a search for lower electronic states, in the DFT code, 5 runs (128 to 303 atoms): 24 to 71 s each on one H100.", "r²SCAN relaxation, 2 runs (303 atoms): 16 to 90 s each on one H200.", "r²SCAN relaxation, 13 runs (303 atoms): 455 to 1,324 s each on 16 vCPUs (AMD EPYC, Intel Xeon, Intel Xeon 6975P-C).", "r²SCAN relaxation, 4 runs (303 atoms): 29 to 110 s each on one H100.", "r²SCAN single point, with a search for lower electronic states, in the DFT code, 10 runs (303 atoms): 86 to 256 s each on one H100.", "PBEsol single point, with a search for lower electronic states, in the DFT code, 2 runs (303 atoms): 40 to 58 s each on one H100."]}